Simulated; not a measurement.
{"formula": "IrSi3P3", "space_group": "P1", "property": "effective masses", "method": {"name": "r²SCAN without spin–orbit coupling or phonons, as the bare bands' conductivity masses, averaged over each edge's carriers at 300 K", "program": "The DFT code and BoltzTraP2 26.3.1", "known_error": "In our tests against HSE06 with spin–orbit coupling, r²SCAN's mean masses were 8% off for the electrons of 12 semiconductors and 13% off for the holes of nine, which were mostly too light."}, "notes": ["A carrier's mass is the harmonic mean over directions.", "The distance to the next band is the least at one k-point, among the states within 0.1 eV of the edge.", "Spin–orbit coupling on its heavy atoms can change the masses markedly.", "Coordinates of k are in the reciprocal axes of the conventional cell.", "The remaining notes are on the crystal's structure and ground state.", "The gap in r²SCAN is typically 20 to 30% too narrow, by our tests."], "caution": "The crystal's structure or ground state is in some doubt; see the notes after the results.", "structure": {"cell": {"a": 4.905, "b": 4.927, "c": 5.492, "alpha": 108.78, "beta": 108.03, "gamma": 95.23}, "sites": [["Ir", "1a", 0, 0, 0], ["Si", "1a", 0.2907, 0.8433, 0.3413], ["Si", "1a", 0.4159, 0.4029, 0.1381], ["Si", "1a", 0.5965, 0.5925, 0.8656], ["P", "1a", 0.1614, 0.7093, 0.6549], ["P", "1a", 0.7085, 0.1627, 0.6491], ["P", "1a", 0.8488, 0.2945, 0.3502]], "relaxed_in": "r²SCAN", "starting_structure": "a calculated one from the Materials Project"}, "values": {"electron_mass_mₑ": 0.44, "electron_masses_by_direction_mₑ": {"at 19° from [1−1−1]": 0.27, "at 3° from [1−11]": 0.37, "at 18° from [110]": 1.9}, "electron_density_of_states_mass_mₑ": 0.9, "effective_density_of_conduction_states_at_300_K_per_cm3": 2.2e+19, "conduction_bottom_at": "near k = (0.1, 0.02, 0.41)", "distance_to_the_next_conduction_band_eV": 0.18, "hole_mass_mₑ": 0.32, "hole_masses_by_direction_mₑ": {"at 24° from [110]": 0.14, "at 18° from c": 0.47, "at 20° from [1−10]": 4.4}, "hole_density_of_states_mass_mₑ": 0.92, "effective_density_of_valence_states_at_300_K_per_cm3": 2.2e+19, "valence_top_at": "near k = (0.14, 0.43, −0.57)", "distance_to_the_next_valence_band_eV": 0.5}, "ground_state": {"method": "r²SCAN", "program": "dft", "energy_above_hull_meV_per_atom": 114, "magnetic_order": "none"}, "notes_on_the_results": {"notes": ["The remaining notes are on the crystal's structure and ground state.", "The crystal lies 114 meV per atom above another structure of this formula, one from our own calculations in space group Cm."]}, "run_times": {"this_property": ["r²SCAN single point with band energies, 5 runs (7 atoms, 96 k-points): from 6 s (bands at 258 k-points) to 15 s (bands at 285 k-points) on 16 vCPUs (Intel Xeon), summing to 47 s.", "r²SCAN single point with band energies (7 atoms, 96 k-points, bands at 1 k-point): 13 s on 4 vCPUs (Intel Xeon).", "BoltzTraP2, band interpolation and Boltzmann transport (7 atoms, 3 bands, 749 irreducible k-points): 15 s on 4 vCPUs (AMD EPYC).", "Together these used 14 vCPU-minutes."]}}